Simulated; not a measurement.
{"formula": "Rb2Ni2PoO6", "space_group": "C2/m", "property": "orbital make-up of the electronic states", "method": {"name": "r²SCAN+U (U = 2.4 eV on Ni), with Löwdin's projections of the states", "program": "our DFT code", "known_error": "In our tests on eleven compounds of Cr to Ni, VASP's U, which acts on other orbitals than our DFT code's, gave the d states 1 to 9 points more of the valence edge, in one made the lowest empty state another band's, and moved the d states' centre up by up to 0.4 eV and the anion's p down by up to 0.6 in the five where those were compared, while another choice of orbitals often changes a share by 10 to 60% of itself."}, "notes": ["Our DFT code projects the states on free atoms' orbitals, made orthogonal by Löwdin's method, and our own script averages over energy, so counts and shares are approximate.", "A shell's centre is the mean energy of the middle 80% of its filled states, over all its element's atoms, and its marks are the means around their 10% and 90% points. Its count includes its share of the bonds, so a formally empty shell has one too.", "What a shell has below the lowest energy that is counted, as in the 2s bands of N, O and F, is left out, so its count can be short.", "Energies are from the valence-band top, and states are counted down to −12 eV, or −17 for Rb 4p. A shell may have gaps between its marks, so its centre is a mean and needn't be a level. Weight in a distant band can pull a mark far out, and the centre too.", "The U lowers the filled states of the shell that it acts on and raises the empty ones, so these figures depend on its size.", "The shares of the highest filled and the lowest empty state are means over any states that are degenerate with them. Those within 0.3 eV can differ, since a flatter band nearby can outweigh that state.", "The rest of the states lies in shells that aren't named, such as most elements' outer s, or in no orbital, as between the atoms. At the lowest empty state it is so large that the named shells are a poor description. Most metals' empty p shells aren't projected on, so their neighbours' counts and shares take in part of that weight.", "These states are calculated without spin–orbit coupling, which would split Po 6p and Rb 4p.", "The remaining notes are on the crystal's structure and ground state.", "Nearly all the compounds of Po from which the hull is built are copies of like elements' compounds, so a missing competing phase is likelier than usual.", "In our tests on oxides of divalent Mn or Ni, the gap in r²SCAN with a U was mostly too narrow, by up to 1.8 eV.", "r²SCAN+U can choose the wrong magnetic order, or give one to a crystal that really has none."], "values": {"filled_shells": {"Rb 4p": {"electrons_per_atom": 5.9, "centre_eV": -10.04, "lower_mark_eV": -11.1, "upper_mark_eV": -9.3}, "Ni 3d": {"electrons_per_atom": 8.2, "centre_eV": -2.45, "lower_mark_eV": -4.8, "upper_mark_eV": -0.7}, "Po 6p": {"electrons_per_atom": 1.4, "centre_eV": -4.84, "lower_mark_eV": -5.4, "upper_mark_eV": -2.7}, "O 2p": {"electrons_per_atom": 5.1, "centre_eV": -2.39, "lower_mark_eV": -4.9, "upper_mark_eV": -0.6}}, "shares_within_0.3_eV_of_the_valence_band_top_percent": {"O 2p": 73, "Ni 3d": 24, "Po 6p": 1, "the rest": 3}, "shares_within_0.3_eV_of_the_conduction_band_bottom_percent": {"O 2p": 58, "Ni 3d": 3, "the rest": 38}, "shares_of_the_highest_filled_state_percent": {"O 2p": 72, "Ni 3d": 26, "the rest": 2}, "shares_of_the_lowest_empty_state_percent": {"O 2p": 52, "Ni 3d": 4, "the rest": 44}}, "structure": {"cell": {"a": 5.43, "b": 9.412, "c": 6.858, "beta": 108.22}, "sites": [["Rb", "4g", 0, 0.1707, 0], ["Ni", "4h", 0, 0.3337, 0.5], ["Po", "2c", 0, 0, 0.5], ["O", "4i", 0.2634, 0, 0.3375], ["O", "8j", 0.2259, 0.1638, 0.6649]], "relaxed_in": "r²SCAN+U (U = 2.4 eV on Ni)", "starting_structure": "a guess, made by putting other elements into another crystal's structure, with its cell estimated from like compounds, by learned potentials and a fit to DFT's volumes"}, "ground_state": {"method": "r²SCAN+U", "program": "our DFT code", "energy_above_hull_meV_per_atom": 5, "magnetic_order": "antiferromagnetic"}, "notes_on_the_results": {"notes": ["The highest energy at which Rb 4p holds most of the states is −9.17 eV, and the next band begins 3.60 eV above that."]}, "run_times": {"this_property": ["Our DFT code, r²SCAN+U single point with density of states (22 atoms, 80 k-points, 640-point k-mesh for the density of states, spin-polarised): 2.5 min on 16 vCPUs (Intel Xeon)."]}}